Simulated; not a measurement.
{"formula": "LaFe2SiP", "space_group": "I4mm", "property": "altermagnetism and spin splitting", "method": {"name": "r²SCAN", "program": "dft", "known_error": "Its classing of a given order agreed with a second analysis for all 137 antiferromagnets in our tests, so it is as sure as the calculated order and structure."}, "notes": ["These values belong to the calculated collinear order, which may well not be the real one, and another order would have others.", "In the calculated order, spins are opposed in half of the Fe–Fe pairs at 2.84 Å and in all at 4.01 Å. The real crystal's pattern can be another.", "The remaining notes are on the crystal's structure and ground state.", "r²SCAN puts the magnetic metals Cr, Fe and Co too low in energy beside many of their compounds, so one that has been made can seem unstable, most of all where that element is among its competing phases.", "r²SCAN can give a metal moments that are too large, or that the real one lacks, and can choose the wrong order."], "caution": "The crystal's structure or ground state is in some doubt; see the notes after the results.", "structure": {"cell": {"a": 4.011, "c": 10.325}, "sites": [["La", "2a", 0, 0, 0], ["Fe", "4b", 0, 0.5, 0.2433], ["Si", "2a", 0, 0, 0.3596], ["P", "2a", 0, 0, 0.6324]], "relaxed_in": "r²SCAN", "starting_structure": "a calculated one from the Open Quantum Materials Database"}, "values": {"is_altermagnet": false, "largest_spin_moment_within_a_sphere_μB": 2.27, "best_other_order_less_best_altermagnet_meV_per_magnetic_atom": -90}, "ground_state": {"method": "r²SCAN", "program": "dft", "energy_above_hull_meV_per_atom": 182, "magnetic_order": "antiferromagnetic"}, "notes_on_the_results": {"notes": ["It isn't an altermagnet, since a translation takes one spin's atoms to the other's, which makes the two spins' bands the same at every k-point. Of the orders that were searched, the best altermagnet lies 90 meV per Fe higher. That compares the best order of each sort on the structure and k-points of the search's rougher runs, and so leaves out what each gains by relaxing.", "The remaining notes are on the crystal's structure and ground state.", "In its magnetic order, a distortion strains the crystal by up to 1.2%, which is averaged out in the structure that is given."]}}